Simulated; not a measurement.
{"formula": "Hf4InAl", "space_group": "C2/m", "property": "optical response and colour of a metal", "method": {"name": "r²SCAN", "program": "dft", "known_error": "In our tests on 21 metals, its reflectance near 633 nm missed the measured one by 4 percentage points in the median, but by 19 to 28 in copper, TiN and AuAl₂, and in an earlier test by 38 in VN."}, "notes": ["The spectrum is that of independent particles, without local fields or spin–orbit coupling. The free electrons' damping isn't calculated, but taken as 0.1 eV. The transitions between bands are smeared by 0.1 eV, and their lifetimes, which would smooth peaks and dips, are left out.", "A reflectance is a flat surface's at normal incidence, and the colour is that of its mirror reflection in daylight. They and ε are means over polarisations. The film is free-standing and has that mean ε, and the sunlight is AM1.5G. The sphere is far smaller than the wavelength, and a value for a range is a mean over photon energy. The dip is the lowest clear local minimum from 390 to 750 nm, and its place is only rough.", "The lowest plasmon is taken as the first energy at which ε₁ rises through zero with an ε₂ under 2, or under 5 if that zero is sharp. The strongest peak of energy loss can lie far higher. Over 8 eV ε₁ often grazes zero, so the plasmon can be many eV wide, and another zero could have counted. Its energy hasn't been tested against measurement."], "values": {"unscreened_plasma_energy_of_free_electrons_eV": 3.37, "least_unscreened_plasma_energy_over_polarisations_eV": 2.35, "polarisation_of_plasmon_and_onset": "in the direction in which the crystal conducts best", "lowest_plasmon_eV": 15.95, "interband_onset_eV": null, "reflectance_percent": {"450 nm": 48, "550 nm": 51, "633 nm": 54, "650 nm": 55}, "permittivity_at_633_nm": {"ε1": 0.96, "ε2": 22}, "dip_in_reflectance": {"wavelength_nm": 450, "reflectance_percent": 48}, "interband_ε2": {"0.5 eV": 46, "0.75 eV": 38, "1 eV": 33, "1.25 eV": 29, "1.5 eV": 26, "2 eV": 21, "3 eV": 19, "5 eV": 7.7}, "colour_CIELAB": {"L*": 77, "a*": 2, "b*": 3, "C*": 4}, "sunlight_absorbed_by_an_opaque_piece_percent": 44, "daylight_through_a_10_nm_film_percent": 24, "width_of_hyperbolic_range_eV": 0.0, "absorption_of_a_small_sphere_in_water_um2_per_um3": {"400 to 700 nm": 13, "700 to 1350 nm": 4.9}, "mean_interband_ε2_from_800_to_2500_nm": 33}, "structure": {"cell": {"a": 10.557, "b": 3.222, "c": 7.933, "beta": 112.03}, "sites": [["Hf", "4i", 0.3358, 0, 0.1754], ["Hf", "4i", 0.3387, 0, 0.6622], ["In", "2a", 0, 0, 0], ["Al", "2c", 0, 0, 0.5]], "relaxed_in": "r²SCAN", "starting_structure": "a calculated one from the Alexandria database"}, "ground_state": {"method": "r²SCAN", "program": "dft", "energy_above_hull_meV_per_atom": 51, "magnetic_order": "none"}, "notes_on_the_results": {"notes": ["The free electrons' plasma energy is 3.37 eV (4.4 along b, 3.0 at 3° from c and 2.4 nearly perpendicular to the bc plane). The plasmon is given for light polarised in the direction in which the crystal conducts best. That polarisation's ε₁ first rises through zero at 0.88 eV, but with an ε₂ of 33 that is too damped to count as a plasmon. The lowest zero that is sharp, or has little loss, is the plasmon at 15.95 eV.", "For light polarised in the direction in which the crystal conducts best, the ε₂ of the transitions between bands is already over 1 at 0.3 eV, the lowest energy that is looked at, so no onset is given. A clear window, in which it stays under 1 just above the plasmon, is looked for only where the plasmon lies under 5 eV.", "At 633 nm, by axis, ε is −5.6 + 25i along b, 1.6 + 18i at 4° from c and 6.9 + 21i nearly perpendicular to the bc plane. Depending on the polarisation, the reflectance runs from 51 to 62%, a contrast of 11 points.", "The absorption of a small sphere of it in water has no strong, clear peak between 0.5 and 5 eV, but rises to 65 μm² per μm³ by 5 eV. The sphere's plasmon needs ε₁ near −3.5 and a small ε₂.", "From 1.72 eV to 2.64 eV, ε₁ is negative for one polarisation and positive for another, and that is the widest of several such stretches. But to count as hyperbolic it has to be larger in size than ε₂ in both, and no such range is 0.05 eV wide. Within that stretch it comes nearest at 2.08 eV, where ε is −5.6 + 21i along b and 6.3 + 21i perpendicular to the bc plane."]}, "run_times": {"this_property": ["r²SCAN single point with independent-particle optics (6 atoms, 480 k-points, 240-point k-mesh for the optics, 118 bands, k·p interpolation between the k-points): 1.9 min on 4 vCPUs (Intel Xeon)."]}}